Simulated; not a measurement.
{"formula": "CrTa2O5N", "space_group": "Cmmm", "property": "altermagnetism and spin splitting", "method": {"name": "r²SCAN+U (U = 1 eV on Cr)", "program": "dft", "known_error": "Its classing of a given order agreed with a second analysis for all 137 antiferromagnets in our tests, so it is as sure as the calculated order and structure."}, "notes": ["These values belong to the calculated collinear order, which may well not be the real one, and another order would have others.", "The values leave out spin–orbit coupling.", "The remaining notes are on the crystal's structure and ground state.", "In our tests on oxides, the gap in r²SCAN with a U missed measured ones by 0.5 eV on average, and was about as often too wide as too narrow.", "r²SCAN+U can choose the wrong magnetic order, or give one to a crystal that really has none."], "caution": "The crystal's structure or ground state is in some doubt; see the notes after the results.", "values": {"is_altermagnet": false, "largest_spin_moment_within_a_sphere_μB": 2.45}, "structure": {"cell": {"a": 6.605, "b": 6.653, "c": 9.197}, "sites": [["Cr", "2a", 0, 0, 0], ["Cr", "2c", 0.5, 0, 0.5], ["Ta", "4k", 0, 0, 0.3434], ["Ta", "4l", 0, 0.5, 0.1679], ["O", "4i", 0, 0.3048, 0], ["O", "8n", 0, 0.3052, 0.3271], ["O", "8o", 0.1987, 0, 0.1631], ["N", "4h", 0.1968, 0, 0.5]], "relaxed_in": "r²SCAN+U (U = 1 eV on Cr)", "starting_structure": "a calculated one from the Alexandria database"}, "ground_state": {"method": "r²SCAN+U", "program": "dft", "energy_above_hull_meV_per_atom": 44, "magnetic_order": "antiferromagnetic"}, "notes_on_the_results": {"notes": ["In the calculated order, spins are opposed in half of the Cr1–Cr1 pairs at 4.69 Å and in half of the Cr2–Cr2 pairs at 4.69 Å. An element's sites are numbered as they come in the structure. The real crystal's pattern can be another.", "It isn't an altermagnet, since a translation takes one spin's atoms to the other's, which makes the two spins' bands the same at every k-point. None of the orders that were searched is one.", "The remaining notes are on the crystal's structure and ground state.", "In rougher runs, whose k-points may differ, another magnetic order lies only 2.5 meV per Cr above the one that is given, and has a gap in r²SCAN+U that is about 0.5 eV narrower."]}}